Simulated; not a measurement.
{"material": "amorphous Ti₇₅Si₁₃W₁₂ oxide", "family": "optical oxide films and glasses", "design": {"base": "Ti", "second": "W", "second_percent": 12, "third": "Si", "third_percent": 13, "fourth": null, "fourth_percent": 0}, "nominal_atomic_percent": {"O": 67.95, "Si": 4.17, "Ti": 24.04, "W": 3.85}, "method": "One cell of this glass, which learned potentials quenched from the melt and DFT then relaxed. One cell's values scatter about the glass's. Springs kept the hot anions from pairing. So fast a quench leaves more disorder than a real glass has, and the composition may really crystallise or unmix. VASP then calculated the cells in r²SCAN+rVV10 at one k-point, without spin. A cell counts as relaxed if no force is over 0.15 eV/Å. A learned potential proposes how the ions follow a strain or a field, and directions in which it slides are pinned. That can leave one cell's modulus a fifth too high. The moduli are Voigt's averages, an upper bound. Neighbours are counted within 1.32 times the cation's usual distance to its three nearest anions, and their means are over the cations. The mean bond length averages each kind of bond's median. The formation energy is from the elements' crystals and molecules, whose runs had their own cutoff and k-meshes, with no correction. The electrons' responses are plain r²SCAN's. The spectrum is of independent electrons on a finer mesh, with the empty bands raised by HSE06's shift. Tauc's line is fitted where α is 30,000 to 200,000 per cm, and no gap is given where it ends well below the cells' lowest transitions. The index is at 633 nm, from ε∞ in a finite field, with that spectrum's dispersion.", "check_against_measurements": {"summary": "Against measurements on dense films and bulk glasses of oxides and oxynitrides, this method's mean error, and its root-mean-square error in a change, were: density 1% low and 5% (45 cases); Young's modulus 18% low and 21% (29 cases); index 1% high and 3% (34 cases); dielectric constant κ 3% low and 37% (76 cases); Tauc gap 13% low and 23% (31 cases, and 1 with no value). Over amorphous materials of all sorts, they were 1% high and 2% for 50 bond lengths, and 1% high and 13% for 53 coordination numbers. No formation energy or thermal conductivity was compared.", "properties": {"density": {"bar": "met", "least_change_taken_as_resolved": "12%"}, "Young's modulus": {"bar": "missed, with an error in a change of 21% (23% among films), against a bar of 11% and 64% for predicting no change", "least_change_taken_as_resolved": "26%"}, "refractive index": {"bar": "missed, with an error in a change of 4.1% among films, against a bar of 3.5% and 19% for predicting no change", "least_change_taken_as_resolved": "7%"}, "dielectric constant κ": {"bar": "missed, with an error in a change of 37% (45% among films), against a bar of 15% and 90% for predicting no change", "least_change_taken_as_resolved": "57%"}, "Tauc gap": {"bar": "missed, with an error in a change of 23%, against a bar of 9% and 39% for predicting no change", "least_change_taken_as_resolved": "26%"}, "mean bond length": {"bar": "missed, with an error in a change of 2.7% among films, against a bar of 2% and 22% for predicting no change", "least_change_taken_as_resolved": "4%"}, "mean coordination number": {"bar": "missed, with an error in a change of 13% (15% among films), against a bar of 10% and 69% for predicting no change", "least_change_taken_as_resolved": "17%"}}}, "atoms_in_the_cell": {"O": 68, "Si": 4, "Ti": 24, "W": 4}, "density_g_per_cm3": 4.2, "youngs_modulus_gpa": 104.893, "mean_coordination": 5.344, "mean_bond_length_angstrom": 1.901, "formation_energy_ev_per_atom": -3.07, "static_dielectric_constant": 22.147, "refractive_index": 2.239, "tauc_gap_ev": 4.092, "bulk_modulus_gpa": 71.764, "shear_modulus_gpa": 41.744, "electronic_dielectric_constant": 4.722, "hse06_gap_between_levels_at_gamma_ev": 4.057, "failures": [], "structure_from_the_learned_potential": {"cubic_cell_side_angstrom": 10.675, "positions_angstrom": {"O": [[7.668, 9.352, 3.402], [3.362, 2.227, 9.416], [4.389, 4.94, 0.31], [1.245, 5.197, 5.472], [1.829, 6.913, 0.493], [9.711, 6.809, 6.577], [5.553, 7.677, 3.948], [8.276, 1.875, 9.221], [0.754, 8.56, 9.715], [9.608, 1.486, 1.192], [8.816, 8.366, 1.114], [8.036, 4.548, 8.325], [3.572, 1.27, 1.184], [6.266, 0.808, 4.984], [2.819, 3.624, 2.091], [3.219, 1.893, 4.211], [9.279, 6.827, 3.791], [10.053, 6.454, 9.478], [5.087, 10.026, 3.015], [3.092, 9.137, 8.027], [4.87, 0.156, 9.706], [5.532, 5.393, 8.652], [6.073, 8.774, 8.175], [10.243, 9.64, 4.207], [2.993, 8.095, 3.132], [6.337, 0.687, 7.764], [9.429, 3.789, 10.495], [0.63, 9.153, 7.177], [9.524, 4.179, 6.078], [7.055, 5.026, 0.338], [8.168, 3.506, 2.111], [9.634, 5.958, 1.163], [9.902, 4.386, 3.585], [2.656, 4.522, 8.613], [2.342, 9.778, 5.239], [4.932, 9.314, 5.968], [8.971, 8.68, 8.323], [7.654, 9.186, 5.927], [0.414, 8.354, 2.223], [9.076, 1.249, 6.738], [4.936, 3.448, 7.335], [1.126, 7.652, 4.937], [6.095, 7.842, 1.024], [8.922, 1.515, 4.018], [5.824, 2.832, 9.905], [6.996, 5.661, 3.188], [10.283, 0.352, 9.364], [7.414, 7.156, 9.755], [2.295, 3.212, 6.606], [4.392, 5.691, 2.885], [4.185, 7.309, 9.716], [4.078, 0.982, 6.69], [0.779, 2.339, 2.673], [1.064, 2.386, 10.311], [3.448, 6.734, 6.161], [1.541, 6.789, 7.621], [5.36, 3.369, 2.179], [1.666, 1.065, 7.743], [1.909, 0.001, 2.83], [7.153, 3.168, 6.371], [7.33, 9.848, 10.256], [10.54, 3.054, 8.28], [5.55, 5.206, 5.322], [2.319, 10.47, 10.066], [7.11, 6.53, 6.826], [6.919, 1.394, 0.893], [0.706, 1.296, 5.239], [3.612, 8.97, 0.93]], "Si": [[3.536, 0.84, 10.294], [7.455, 8.386, 0.225], [4.17, 4.441, 1.872], [5.627, 6.052, 3.936]], "Ti": [[2.371, 1.536, 6.007], [1.692, 2.881, 8.532], [4.493, 3.8, 9.119], [8.923, 3.02, 7.297], [9.805, 0.53, 5.265], [10.212, 5.608, 5.199], [4.709, 10.03, 7.565], [6.17, 9.734, 4.525], [9.187, 8.543, 3.059], [2.375, 8.257, 6.448], [0.123, 7.331, 0.489], [6.65, 3.182, 0.979], [4.716, 8.476, 2.33], [1.031, 10.226, 8.661], [2.751, 8.309, 10.232], [5.582, 6.342, 10.249], [5.842, 1.772, 6.47], [6.347, 4.76, 6.944], [9.595, 2.609, 2.846], [10.525, 7.535, 8.006], [2.455, 5.372, 6.802], [6.736, 0.846, 9.856], [8.667, 5.357, 2.583], [8.574, 5.294, 9.9]], "W": [[7.536, 8.178, 7.371], [2.459, 1.762, 2.615], [9.934, 2.012, 10.205], [1.538, 8.922, 3.707]]}}, "structure_relaxed_by_dft": {"cubic_cell_side_angstrom": 10.684, "positions_angstrom": {"O": [[7.683, 9.349, 3.468], [3.341, 2.242, 9.426], [4.402, 4.961, 0.328], [1.281, 5.2, 5.462], [1.843, 6.928, 0.504], [9.821, 6.731, 6.558], [5.554, 7.707, 3.969], [8.273, 1.88, 9.181], [0.746, 8.566, 9.741], [9.6, 1.482, 1.188], [8.806, 8.385, 1.136], [8.039, 4.533, 8.311], [3.587, 1.289, 1.189], [6.225, 0.774, 5.012], [2.832, 3.65, 2.112], [3.211, 1.885, 4.218], [9.313, 6.817, 3.808], [10.092, 6.441, 9.472], [5.107, 10.035, 3.013], [3.069, 9.165, 8.071], [4.867, 0.183, 9.711], [5.537, 5.403, 8.659], [5.967, 8.751, 8.255], [10.267, 9.634, 4.215], [2.998, 8.146, 3.108], [6.342, 0.669, 7.767], [9.39, 3.779, 10.501], [0.663, 9.136, 7.188], [9.549, 4.095, 6.072], [7.05, 5.035, 0.293], [8.162, 3.539, 2.11], [9.621, 5.98, 1.145], [9.929, 4.373, 3.555], [2.662, 4.522, 8.606], [2.325, 9.874, 5.239], [4.826, 9.299, 5.988], [8.997, 8.658, 8.278], [7.548, 9.172, 5.98], [0.403, 8.362, 2.239], [9.069, 1.192, 6.728], [4.941, 3.467, 7.344], [1.23, 7.707, 4.966], [6.091, 7.846, 1.007], [8.907, 1.513, 3.995], [5.82, 2.833, 9.903], [7.005, 5.738, 3.127], [10.28, 0.334, 9.394], [7.427, 7.189, 9.749], [2.29, 3.184, 6.613], [4.406, 5.706, 2.916], [4.168, 7.29, 9.732], [4.063, 0.99, 6.738], [0.772, 2.351, 2.681], [1.045, 2.418, 10.344], [3.498, 6.731, 6.156], [1.608, 6.804, 7.625], [5.384, 3.388, 2.19], [1.634, 1.059, 7.747], [1.904, 0.011, 2.799], [7.152, 3.135, 6.403], [7.336, 9.863, 10.24], [10.53, 3.009, 8.304], [5.643, 5.235, 5.332], [2.302, 10.503, 10.084], [7.183, 6.536, 6.897], [6.945, 1.41, 0.872], [0.675, 1.332, 5.23], [3.664, 9.01, 0.887]], "Si": [[3.529, 0.851, 10.309], [7.457, 8.41, 0.23], [4.192, 4.464, 1.89], [5.657, 6.081, 3.946]], "Ti": [[2.354, 1.501, 6.006], [1.688, 2.878, 8.527], [4.49, 3.808, 9.118], [8.907, 2.948, 7.309], [9.802, 0.532, 5.233], [10.236, 5.514, 5.191], [4.679, 10.036, 7.594], [6.147, 9.7, 4.554], [9.19, 8.53, 3.077], [2.433, 8.271, 6.413], [0.135, 7.346, 0.479], [6.661, 3.196, 0.968], [4.706, 8.499, 2.324], [1.031, 10.217, 8.666], [2.763, 8.32, 10.232], [5.596, 6.356, 10.264], [5.825, 1.761, 6.479], [6.388, 4.765, 6.983], [9.588, 2.603, 2.814], [10.554, 7.513, 7.974], [2.487, 5.379, 6.801], [6.738, 0.861, 9.839], [8.688, 5.377, 2.574], [8.596, 5.292, 9.887]], "W": [[7.466, 8.202, 7.459], [2.462, 1.803, 2.608], [9.942, 2.001, 10.195], [1.543, 8.997, 3.697]]}}, "run_times": ["melt and quench on the learned potential PET-MAD-S 1.6 (with VASP's single points, to correct its pressure), 6 runs (99 to 100 atoms): 3,872 to 6,516 s each on 4 vCPUs (AMD EPYC, Intel Xeon).", "r²SCAN+rVV10 relaxation in VASP, 6 runs (99 to 100 atoms): 1,104 to 3,729 s each on 16 vCPUs (AMD EPYC, Intel Xeon).", "r²SCAN response to a field in VASP, 4 runs (100 atoms): 1,326 to 3,107 s each on 16 vCPUs (AMD EPYC, Intel Xeon).", "r²SCAN response to a field in VASP (again, by damped steps, as the Born charges had missed their sum rule), 3 runs (100 atoms): 3,555 to 5,144 s each on 16 vCPUs (AMD EPYC).", "r²SCAN+rVV10 force constants in VASP, 4 runs (100 atoms): 636 to 815 s each on 16 vCPUs (AMD EPYC, Intel Xeon).", "r²SCAN+rVV10 elastic constants in VASP, 6 runs (99 to 100 atoms): 1,139 to 2,116 s each on 16 vCPUs (AMD EPYC, Intel Xeon).", "HSE06 levels in VASP, 4 runs (100 atoms): 197 to 305 s each on 16 vCPUs (AMD EPYC, Intel Xeon).", "r²SCAN optical spectrum in VASP, 4 runs (100 atoms): 639 to 782 s each on 16 vCPUs (AMD EPYC, Intel Xeon)."]}